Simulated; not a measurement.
{"material": "amorphous SiO₂/largely crystalline HfO₂ with an oxide layer of 50% Eu and 50% Nb", "family": "dipole layers between amorphous silica and largely crystalline hafnia", "design": {"dopant": "Eu", "codopant": "Nb", "share": 50}, "added_cations_1e14_per_cm2": {"Eu": 3.63, "Nb": 3.63}, "method": "Learned potentials made this structure. NEP89 quenched the two films, and PET-MAD relaxed them, and then, with every mass set to 25 u, melted the middle of the stack at 5000 K, held it at 3200 K for 4.5 ps, cooled it to 1400 K in 9 ps and then to 100 K, and relaxed it. r²SCAN in VASP at 420 eV (PAW, Γ point, dipole correction) then relaxed it for up to 12 steps, towards 0.12 eV/Å. Atoms tagged 0 stayed where the potentials put them, and those tagged 2 moved as one body. A threshold shift is the vacuum step of a blank, which is the same stack with a layer of HfO₂, less this stack's. The learned potential is poor for open 4f shells, so it melted Y in place of Eu, and only the DFT relaxation tells the two apart. There Eu is trivalent, with its 4f electrons held in the core, so their levels are left out of the gap. Our DFT code has no PAW file of Eu, Gd or Yb with 4f in the core, so VASP calculated these cells. The undoped ones are our DFT code's.", "check_against_measurements": "This method missed its check: for six elements, differences between mean shifts were 0.32 V off, where 0.25 was allowed and predicting no change gives 0.44. That supports a large change's direction, and not its size. The other quantities are unchecked. No measured shift was compared for Eu. No measured shift was compared for Nb.", "limits": "There is no silicon channel, gate metal or fixed charge, and the layer was put at the interface by hand. The potentials have no explicit long-range electrostatics. PET-MAD's energies favour large dipoles more than r²SCAN's do, so it probably exaggerates differences between layers. The slab's free faces can set its gap. The melt's height is fixed by an assumed volume for each oxide, which the added thickness mostly repeats.", "note": "This is one small glass. Its step scatters from glass to glass by 0.6 to 1.2 V, depending on the layer, so only the mean of many is a prediction. A state's shares are of its weight inside VASP's PAW spheres, and another division would give other shares.", "zero_of_the_shifts": "The blank only adds HfO₂ to HfO₂, which should shift nothing, yet its vacuum step lies 0.26 ± 0.05 V from that of the stack with no layer, for an unknown cause. So the zero of these shifts is unsure by about that much, and those from the blank were mostly more negative than the measured ones. This layer's mean shift is negative from the blank and positive from the stack with no layer, so the calculation doesn't show which way it moves a threshold.", "threshold_shift_of_all_cells_V": {"mean": -0.213, "standard_error": 0.067, "cells": 127, "mean_from_the_stack_with_no_layer": 0.052}, "r2SCAN": {"vacuum_step_hafnia_less_silica_eV": 0.403, "slab_gap_eV": 2.246, "highest_filled_state_shares": {"O": 0.82, "Si": 0.0, "Hf": 0.0, "Nb": 0.05, "Eu": 0.13}, "lowest_empty_state_shares": {"O": 0.52, "Si": 0.47, "Hf": 0.0, "Nb": 0.0, "Eu": 0.0}, "threshold_shift_V": -1.754, "largest_force_left_eV_per_angstrom": 0.115, "dopants": {"Eu": {"effective_coordination_number": 5.55, "oxygen_bond_angstrom": 2.294, "share_of_its_oxygens_on_Si": 0.14, "share_of_its_oxygens_on_Hf": 0.67}, "Nb": {"effective_coordination_number": 4.96, "oxygen_bond_angstrom": 1.959, "share_of_its_oxygens_on_Si": 0.15, "share_of_its_oxygens_on_Hf": 0.6}}, "Si_O_Si_bridges": 44, "oxygens_on_one_Si": 7, "O_O_bonds": 0}, "structure_from_the_learned_potentials": {"cell_angstrom": [10.5, 10.5, 29.0], "elements": "O O O O Si O O Si O Si O Si O O O O O Si Si O O Si Si Si O Si O O O Si O O O Si Si O O O Si O Si O O Si O Si O O Si O O O O O Si O O O O O O Si O Si Si O O O Si O O Si O O Hf O O O O O Hf O Hf Hf O O O Hf Hf O Hf Hf O O Hf Hf O O O O O O O O O Hf O O Hf Hf O O O O O O O Hf O O O Hf Hf Hf O Hf Hf O O O Hf O O O Hf O O O Hf O Hf O Hf O O O O O O O O O Nb Nb O Eu Nb O O Eu Eu O Nb O Eu O O O", "tags": "111010101100111010101010011111110101000001110000000000011001110011110001112212122212112122222111111122121221212212112121112111222212211221112122111111111111111111111111", "positions_angstrom": [[3.182, 5.461, 11.618], [8.226, 8.293, 9.683], [9.76, 1.229, 11.821], [5.884, 2.443, 5.376], [0.866, 1.105, 11.57], [0.564, 1.267, 5.291], [7.224, 1.807, 11.996], [8.22, 1.629, 8.176], [8.115, 5.994, 9.503], [4.0, 5.177, 10.244], [4.979, 0.571, 7.142], [3.121, 4.092, 7.559], [5.926, 10.172, 12.851], [1.336, 8.045, 10.076], [1.671, 7.481, 12.635], [8.508, 2.124, 5.137], [9.385, 5.199, 14.12], [9.2, 8.319, 5.754], [1.934, 8.543, 8.721], [8.0, 7.351, 5.148], [5.607, 1.089, 9.594], [5.835, 0.018, 8.395], [7.925, 7.064, 10.795], [1.862, 1.843, 8.654], [3.276, 1.653, 5.508], [4.61, 7.85, 8.863], [8.467, 2.111, 9.692], [3.069, 4.963, 8.925], [2.287, 5.626, 14.261], [1.977, 5.818, 12.7], [8.924, 3.782, 11.802], [0.662, 5.069, 12.161], [7.012, 6.582, 7.424], [9.566, 5.103, 12.519], [3.934, 6.487, 6.046], [3.405, 9.025, 8.929], [9.583, 1.3, 7.373], [5.411, 6.386, 5.352], [4.66, 1.943, 6.326], [0.157, 7.94, 5.104], [6.974, 6.236, 5.823], [1.391, 10.032, 11.614], [3.243, 1.965, 9.489], [8.611, 2.257, 11.316], [1.915, 0.639, 7.562], [9.534, 1.0, 5.77], [1.792, 3.168, 7.691], [2.84, 7.321, 5.187], [8.152, 7.243, 8.385], [7.395, 0.229, 7.988], [2.162, 9.77, 5.301], [4.149, 7.168, 7.488], [7.429, 4.682, 5.505], [3.195, 5.057, 6.271], [1.643, 8.293, 5.684], [4.591, 1.71, 11.833], [4.758, 6.6, 9.866], [9.048, 9.944, 5.502], [7.467, 2.858, 7.418], [8.96, 6.491, 11.897], [4.909, 3.818, 10.326], [5.889, 1.317, 12.748], [4.41, 3.12, 7.415], [1.981, 0.748, 5.916], [4.608, 2.18, 10.297], [0.892, 1.517, 9.914], [5.789, 8.925, 8.718], [1.627, 1.845, 12.758], [7.337, 3.072, 5.81], [9.196, 7.953, 7.356], [1.437, 8.235, 7.281], [2.107, 8.609, 11.549], [3.832, 0.549, 20.002], [0.516, 8.611, 20.208], [2.216, 0.464, 23.468], [0.464, 6.863, 23.892], [0.069, 0.946, 16.395], [2.22, 9.711, 21.884], [7.504, 5.78, 19.906], [5.717, 9.718, 21.88], [9.215, 0.466, 23.466], [5.717, 7.191, 22.081], [9.147, 9.791, 19.739], [5.716, 0.468, 23.464], [9.255, 8.168, 18.443], [7.535, 7.193, 16.401], [5.716, 1.941, 22.074], [5.794, 3.06, 15.836], [7.468, 8.305, 22.364], [7.467, 4.423, 23.837], [5.716, 5.718, 23.469], [0.468, 3.051, 22.366], [3.968, 4.422, 23.84], [2.275, 0.856, 18.013], [7.406, 7.265, 18.57], [8.988, 5.871, 15.958], [5.705, 6.004, 18.042], [4.016, 5.823, 19.966], [2.275, 3.355, 18.312], [5.663, 3.342, 18.072], [0.466, 4.421, 23.837], [9.217, 7.186, 22.071], [0.225, 0.564, 19.32], [7.47, 6.865, 23.891], [7.431, 8.489, 20.239], [7.467, 3.055, 22.363], [2.216, 7.184, 22.078], [3.948, 8.512, 14.006], [3.965, 8.303, 22.368], [9.29, 4.48, 19.728], [7.467, 9.673, 23.839], [0.465, 9.67, 23.834], [7.478, 3.348, 20.206], [2.217, 1.934, 22.076], [5.558, 0.748, 18.202], [8.39, 10.425, 17.836], [3.964, 6.864, 23.896], [5.744, 4.656, 19.706], [9.218, 1.937, 22.076], [0.457, 5.823, 19.873], [4.04, 3.282, 20.176], [2.219, 4.692, 19.825], [3.966, 3.054, 22.366], [3.984, 7.285, 18.52], [7.522, 1.934, 16.201], [2.102, 9.945, 19.639], [2.216, 5.714, 23.469], [5.716, 4.469, 21.882], [3.966, 1.614, 23.892], [3.968, 9.672, 23.841], [3.974, 1.965, 18.494], [7.465, 1.615, 23.889], [9.214, 9.714, 21.881], [4.722, 4.754, 15.403], [5.658, 9.944, 19.779], [9.217, 4.463, 21.88], [0.466, 1.612, 23.895], [0.542, 3.323, 20.226], [0.51, 7.184, 18.369], [3.871, 8.552, 20.175], [9.216, 5.717, 23.463], [7.457, 0.47, 20.131], [0.467, 8.3, 22.363], [2.219, 4.463, 21.885], [3.731, 8.584, 11.441], [6.565, 7.504, 11.558], [9.214, 5.574, 17.946], [2.317, 5.91, 18.056], [8.483, 9.762, 14.862], [3.851, 2.444, 16.295], [5.689, 2.048, 14.146], [9.462, 2.909, 18.286], [8.751, 0.452, 16.089], [5.785, 6.321, 15.788], [5.71, 8.476, 18.368], [2.182, 7.93, 15.24], [5.241, 8.431, 12.788], [1.781, 9.882, 14.946], [7.142, 4.751, 15.846], [2.665, 4.556, 16.252], [7.414, 1.91, 18.535], [1.043, 3.106, 16.214], [0.691, 2.142, 17.922], [5.989, 7.072, 14.125], [1.961, 1.375, 14.9], [4.09, 7.144, 16.374], [0.3, 6.901, 16.297], [2.168, 8.478, 18.147]]}, "structure_after_r2SCAN": {"cell_angstrom": [10.5, 10.5, 29.0], "elements": "O O O O Si O O Si O Si O Si O O O O O Si Si O O Si Si Si O Si O O O Si O O O Si Si O O O Si O Si O O Si O Si O O Si O O O O O Si O O O O O O Si O Si Si O O O Si O O Si O O Hf O O O O O Hf O Hf Hf O O O Hf Hf O Hf Hf O O Hf Hf O O O O O O O O O Hf O O Hf Hf O O O O O O O Hf O O O Hf Hf Hf O Hf Hf O O O Hf O O O Hf O O O Hf O Hf O Hf O O O O O O O O O Nb Nb O Eu Nb O O Eu Eu O Nb O Eu O O O", "tags": "111010101100111010101010011111110101000001110000000000011001110011110001112212122212112122222111111122121221212212112121112111222212211221112122111111111111111111111111", "positions_angstrom": [[3.26, 5.468, 11.582], [8.218, 8.277, 9.685], [9.745, 1.196, 11.797], [5.884, 2.443, 5.376], [0.845, 1.077, 11.504], [0.564, 1.267, 5.291], [7.216, 1.869, 11.975], [8.22, 1.629, 8.176], [8.195, 5.969, 9.458], [4.056, 5.174, 10.212], [4.979, 0.571, 7.142], [3.121, 4.092, 7.559], [6.054, 10.084, 12.578], [1.351, 7.969, 10.065], [1.661, 7.43, 12.598], [8.508, 2.124, 5.137], [9.533, 5.057, 13.993], [9.2, 8.319, 5.754], [1.929, 8.519, 8.727], [8.0, 7.351, 5.148], [5.613, 1.102, 9.573], [5.835, 0.018, 8.395], [7.977, 7.007, 10.774], [1.862, 1.843, 8.654], [3.276, 1.653, 5.508], [4.612, 7.856, 8.858], [8.468, 2.091, 9.677], [3.09, 4.963, 8.916], [2.32, 5.557, 14.146], [2.009, 5.781, 12.604], [8.973, 3.771, 11.675], [0.741, 5.02, 11.975], [7.012, 6.582, 7.424], [9.663, 5.052, 12.397], [3.934, 6.487, 6.046], [3.399, 9.021, 8.916], [9.583, 1.3, 7.373], [5.411, 6.386, 5.352], [4.66, 1.943, 6.326], [0.157, 7.94, 5.104], [6.974, 6.236, 5.823], [1.362, 10.006, 11.509], [3.233, 1.968, 9.492], [8.618, 2.24, 11.289], [1.915, 0.639, 7.562], [9.534, 1.0, 5.77], [1.792, 3.168, 7.691], [2.84, 7.321, 5.187], [8.152, 7.243, 8.385], [7.395, 0.229, 7.988], [2.162, 9.77, 5.301], [4.149, 7.168, 7.488], [7.429, 4.682, 5.505], [3.195, 5.057, 6.271], [1.643, 8.293, 5.684], [4.591, 1.673, 11.795], [4.799, 6.59, 9.823], [9.048, 9.944, 5.502], [7.467, 2.858, 7.418], [9.052, 6.466, 11.846], [4.949, 3.804, 10.283], [5.911, 1.211, 12.649], [4.41, 3.12, 7.415], [1.981, 0.748, 5.916], [4.611, 2.182, 10.279], [0.854, 1.51, 9.866], [5.79, 8.93, 8.71], [1.665, 1.864, 12.61], [7.337, 3.072, 5.81], [9.196, 7.953, 7.356], [1.437, 8.235, 7.281], [2.08, 8.584, 11.543], [3.926, 0.323, 19.775], [0.644, 8.374, 19.952], [2.313, 0.233, 23.214], [0.561, 6.632, 23.638], [0.188, 0.805, 16.221], [2.317, 9.48, 21.63], [7.582, 5.565, 19.697], [5.814, 9.487, 21.626], [9.312, 0.235, 23.212], [5.814, 6.96, 21.827], [9.228, 9.578, 19.503], [5.813, 0.237, 23.211], [9.327, 7.948, 18.269], [7.647, 7.011, 16.214], [5.813, 1.71, 21.821], [5.898, 2.887, 15.683], [7.564, 8.074, 22.11], [7.564, 4.192, 23.583], [5.813, 5.487, 23.215], [0.565, 2.82, 22.112], [4.065, 4.191, 23.587], [2.376, 0.678, 17.816], [7.496, 7.051, 18.37], [9.093, 5.703, 15.813], [5.802, 5.79, 17.829], [4.125, 5.601, 19.736], [2.432, 3.191, 18.129], [5.758, 3.145, 17.844], [0.563, 4.19, 23.583], [9.314, 6.955, 21.817], [0.318, 0.331, 19.126], [7.566, 6.634, 23.637], [7.504, 8.27, 20.004], [7.564, 2.824, 22.109], [2.313, 6.953, 21.824], [4.088, 8.581, 14.035], [4.062, 8.072, 22.114], [9.354, 4.29, 19.516], [7.564, 9.442, 23.585], [0.562, 9.439, 23.581], [7.563, 3.142, 19.989], [2.314, 1.703, 21.822], [5.629, 0.523, 17.977], [8.518, 10.183, 17.577], [4.061, 6.633, 23.642], [5.841, 4.431, 19.501], [9.315, 1.706, 21.822], [0.525, 5.592, 19.699], [4.166, 3.06, 19.957], [2.312, 4.51, 19.623], [4.063, 2.823, 22.112], [4.079, 7.068, 18.318], [7.636, 1.751, 15.919], [2.205, 9.743, 19.4], [2.313, 5.483, 23.216], [5.813, 4.238, 21.628], [4.063, 1.383, 23.638], [4.065, 9.441, 23.587], [4.074, 1.759, 18.29], [7.562, 1.384, 23.636], [9.311, 9.483, 21.627], [4.864, 4.533, 15.08], [5.745, 9.721, 19.539], [9.314, 4.232, 21.626], [0.563, 1.381, 23.641], [0.658, 3.078, 19.938], [0.589, 6.993, 18.237], [3.944, 8.332, 19.93], [9.313, 5.486, 23.209], [7.548, 0.223, 19.894], [0.564, 8.069, 22.109], [2.316, 4.232, 21.631], [3.701, 8.53, 11.42], [6.586, 7.35, 11.486], [9.282, 5.41, 17.784], [2.363, 5.769, 17.932], [8.644, 9.575, 14.537], [3.947, 2.296, 16.152], [5.638, 1.75, 14.105], [9.528, 2.784, 18.071], [8.886, 0.26, 15.813], [5.884, 6.111, 15.622], [5.793, 8.253, 18.134], [2.196, 7.873, 15.207], [5.281, 8.363, 12.711], [1.73, 9.778, 14.552], [7.268, 4.549, 15.68], [2.796, 4.457, 16.082], [7.528, 1.692, 18.285], [1.102, 3.012, 16.074], [0.796, 2.014, 17.796], [6.038, 6.973, 13.984], [2.106, 1.293, 14.743], [4.125, 6.843, 16.203], [0.341, 6.759, 16.167], [2.261, 8.315, 17.859]]}, "run_times": ["melt and quench of 2 cells with the learned potential PET-MAD, 64 runs (168 atoms): 2,501 to 6,194 s each on 4 vCPUs (AMD EPYC, Intel Xeon).", "r²SCAN relaxation in VASP, 128 runs (168 atoms): 1,434 to 18,487 s each on 16 vCPUs (AMD EPYC, Intel Xeon).", "HSE06 single point in VASP, 4 runs (168 atoms): 1,682 to 2,807 s each on 16 vCPUs (AMD EPYC, Intel Xeon)."]}